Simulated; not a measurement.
{"formula": "Tl2Mn(SO4)2·6H2O", "space_group": "P2_1/c", "property": "band gap", "method": {"name": "HSE06, without phonons or spin–orbit coupling, but for the values that name the coupling", "program": "dft", "known_error": "In our tests on 44 magnetic insulators of 3d metals, HSE06 missed the measured gap, mostly an edge of absorption, by 0.7 eV on average, and was usually too wide."}, "notes": ["The least direct gap is taken within one spin.", "Excitations within a partly filled d shell can absorb light far below this gap.", "That is with the moments along c, and is only an estimate, since a magnet's band edges may be other states in the two methods.", "Coordinates of k are in the reciprocal axes of the conventional cell.", "The remaining notes are on the crystal's structure and ground state.", "r²SCAN+U+rVV10 can choose the wrong magnetic order, or give one to a crystal that really has none."], "caution": "The crystal's structure or ground state is in some doubt; see the notes after the results.", "structure": {"cell": {"a": 6.144, "b": 12.361, "c": 9.17, "beta": 106.44}, "sites": [["Tl", "4e", 0.3549, 0.1528, 0.6433], ["Mn", "2a", 0, 0, 0], ["H", "4e", 0.007, 0.694, 0.6509], ["H", "4e", 0.0698, 0.6016, 0.7759], ["H", "4e", 0.0964, 0.1258, 0.2598], ["H", "4e", 0.328, 0.0936, 0.2277], ["H", "4e", 0.335, 0.6517, 0.5229], ["H", "4e", 0.3564, 0.5631, 0.4065], ["S", "4e", 0.2623, 0.6297, 0.087], ["O", "4e", 0.0284, 0.1192, 0.8269], ["O", "4e", 0.0469, 0.6724, 0.1087], ["O", "4e", 0.1692, 0.1136, 0.1789], ["O", "4e", 0.2156, 0.5607, 0.9503], ["O", "4e", 0.3175, 0.5736, 0.5021], ["O", "4e", 0.383, 0.5637, 0.2215], ["O", "4e", 0.4111, 0.7214, 0.0735]], "relaxed_in": "r²SCAN+U+rVV10 (U = 1.7 eV on Mn)", "starting_structure": "a calculated one from the Materials Project"}, "values": {"band_gap_eV": 4.94, "gap_type": "between opposite spins", "valence_top_at": "zone-boundary point k = (0.5, 0, 0)", "conduction_bottom_at": "zone-boundary point k = (0.5, 0, 0)", "least_direct_gap_eV": 4.96, "least_direct_gap_at": "zone-boundary point k = (0.5, 0, 0)", "band_gap_with_spin_orbit_eV": 4.67, "sizes_of_the_largest_moments_within_atomic_spheres_μB": {"Mn": 4.28}}, "ground_state": {"method": "r²SCAN+U+rVV10", "program": "dft", "energy_above_hull_meV_per_atom": 0, "band_gap_eV": 3.8, "band_gap_with_spin_orbit_eV": 3.53, "magnetic_order": "ferromagnetic", "kind_of_order_is_decided_in_this_method": false}, "notes_on_the_results": {"notes": ["The valence top is in the majority spin, and the conduction bottom in the other.", "The gap with spin–orbit coupling is HSE06's, less the 0.27 eV that the coupling takes from the gap in r²SCAN+U+rVV10 on this structure.", "The remaining notes are on the crystal's structure and ground state.", "The crystal's strongest bonds, judged by their lengths, formed layers before its relaxation, and now form a three-dimensional network.", "The magnetic order is undecided, since the lowest states are too close to rank with confidence.", "The ground state's band edges weren't searched for again with spin–orbit coupling, so its gap with that may be too wide."]}, "run_times": {"this_property": ["HSE06 single point with band energies (62 atoms, 12 k-points, bands at 7 k-points, spin-polarised): 66 s on 32 vCPUs (AMD EPYC)."]}}